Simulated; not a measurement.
{"formula": "Sc7Si2Te2", "space_group": "Imm2", "property": "magnetic ground state among collinear orders", "method": {"name": "r²SCAN", "program": "dft", "known_error": "On metals with no moment on V to Ni or in an f shell in our tests, it told rightly whether a magnet has a net moment or is an antiferromagnet in 4 of 7, gave moments to 7 of 18 that have no magnetic order, and made weak magnets' moments several times too large. Its competing phases and elements may have used one too. Put on one zero, their energies agreed within 0.13 meV per atom in nine of ten, but about one magnetic run in fifty ended in another state."}, "notes": ["The moments are spins alone, and a site's is that within a sphere whose radius is about 0.4 of its atom's shortest bond.", "A label such as Sc1 counts that element's sites, in the structure's order.", "The values with spin–orbit coupling rest on a further run, with no atom moved and the spins started along c. All the others leave it out.", "r²SCAN can give a metal moments that are too large, or that the real one lacks, and can choose the wrong order."], "caution": "Some of these results are doubtful; see the notes after them.", "values": {"magnetic_order": "antiferromagnetic", "kind_of_order_is_decided_in_this_method": false, "net_moment_μB_per_formula_unit": 0.0, "site_moments_μB": {"Sc1": [0.38, -0.38], "Sc2": [0.07, -0.07], "Sc3": [0.09, -0.09], "Sc4": [0.04, -0.04]}, "with_spin_orbit": {"sizes_of_spin_moments_μB": {"Sc": {"from": 0.03, "to": 0.38}}}, "without_it_on_the_same_k_points": {"sizes_of_spin_moments_μB": {"Sc": {"from": 0.03, "to": 0.38}}}, "list_of_orders": [{"order": "the ground state's order (spins opposed in all of the Sc1–Sc1 pairs at 3.99 Å)", "energy_meV_per_magnetic_atom": -1.2}, {"order": "parallel spins", "energy_meV_per_magnetic_atom": 0}, {"order": "another order", "energy_meV_per_magnetic_atom": 20}, {"order": "no moments", "energy_meV_per_magnetic_atom": 49}]}, "structure": {"cell": {"a": 4.006, "b": 13.854, "c": 8.791}, "sites": [["Sc", "2a", 0, 0, 0], ["Sc", "4d", 0, 0.1312, 0.4034], ["Sc", "4d", 0, 0.3162, 0.6147], ["Sc", "4d", 0, 0.3475, 0.2439], ["Si", "4d", 0, 0.2341, 0.9238], ["Te", "2a", 0, 0, 0.661], ["Te", "2b", 0, 0.5, 0.7607]], "relaxed_in": "r²SCAN", "starting_structure": "a calculated one from the Alexandria database"}, "ground_state": {"method": "r²SCAN", "program": "dft", "energy_above_hull_meV_per_atom": 35}, "notes_on_the_results": {"notes": ["By their coarse meshes of k-points, the list's energies can be several meV off.", "The magnetic order is undecided, since the lowest states are too close to rank with confidence. One of them has a net moment of 1.8 μB per formula unit, and the values are for another. Spins are opposed in all of the Sc1–Sc1 pairs at 4.01 Å. The spins form alternating (101) layers, 3.6 Å apart.", "This is the lowest state found from ten collinear starts. The list's distances and energies, per magnetic atom, are from rougher runs with fewer k-points, on the structure relaxed from parallel spins. With the two compared states relaxed and with the full k-points, this state lies 3.3 meV per magnetic atom below parallel spins. The list leaves out further states, from +12.2 up. The atoms that count as magnetic here are 1/7 of the Sc."]}}